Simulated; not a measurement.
{"formula": "KCeSiS4", "space_group": "P2_1", "property": "piezoelectric response", "method": {"name": "r²SCAN+rVV10, from the Berry phases and stresses of strained cells, the Born charges and the vibrations at Γ, at 0 K, with those charges from Berry phases, and with the electronic permittivity in HSE06, in its magnetic order", "program": "dft", "known_error": "In our tests of r²SCAN on three crystals like wurtzite, d₃₃ was 2 to 20% from the measured one, and a soft crystal's coefficients, or those whose electrons' and atoms' parts largely cancel, can be much further off; none of those tests was on a magnet."}, "notes": ["Perturbation theory here doesn't take r²SCAN with spin, so the electronic permittivity, on which k² and g rest in part, is HSE06's. In our tests HSE06's electronic permittivity was 5% below the measured one in MnO, and 7 to 25% below PBEsol+U's in four oxides.", "The coefficients are the independent ones of one domain, in Voigt's notation, with x along a and y in the plane of a and b. e is for a held strain, and d for a free crystal. Both change sign in the inverted crystal.", "The remaining notes are on the crystal's structure and ground state.", "r²SCAN leaves the 4f electron of trivalent Ce at the Fermi level, which can make an insulator a metal. A partly filled 4f shell has several states in r²SCAN, and a calculation can end in one that is up to 0.1 eV per atom above the lowest.", "r²SCAN+rVV10 can choose the wrong magnetic order, or give one to a crystal that really has none."], "caution": "The crystal's structure or ground state is in some doubt; see the notes after the results.", "structure": {"cell": {"a": 6.536, "b": 6.608, "c": 8.562, "beta": 107.62}, "sites": [["K", "2a", 0.2253, 0, 0.4328], ["Ce", "2a", 0.2663, 0.0172, 0.9456], ["Si", "2a", 0.2876, 0.4887, 0.1874], ["S", "2a", 0.0935, 0.4893, 0.3429], ["S", "2a", 0.1003, 0.4556, 0.9366], ["S", "2a", 0.4829, 0.7516, 0.2205], ["S", "2a", 0.4852, 0.7495, 0.7659]], "relaxed_in": "r²SCAN+rVV10", "starting_structure": "a calculated one from the Materials Project"}, "values": {"largest_longitudinal_e_C_per_m2": 0.91, "largest_longitudinal_d_pC_per_N": 17.6, "largest_shear_d_pC_per_N": 20.0, "size_of_hydrostatic_d_pC_per_N": 13.4, "largest_longitudinal_g_mV_m_per_N": 129, "largest_thickness_coupling_k2_percent": 11.5, "largest_shear_thickness_coupling_k2_percent": 5.2, "largest_clamped_film_e31f_C_per_m2": 0.36, "largest_harvesting_figure_GPa": 1.5, "e_C_per_m2": {"e14": -0.02, "e16": -0.06, "e21": 0.3, "e22": 0.91, "e23": -0.07, "e25": -0.02, "e34": -0.05, "e36": 0.05}, "d_pC_per_N": {"d14": -2.1, "d16": -3.8, "d21": 2.9, "d22": 17.6, "d23": -7.1, "d25": -0.6, "d34": -4.5, "d36": 3.0}, "elastic_constants_GPa": {"C11": 64.1, "C12": 12.6, "C13": 15.6, "C22": 54.0, "C23": 10.4, "C33": 41.9, "C44": 11.3, "C55": 15.3, "C66": 14.8, "C15": -10.7, "C25": 1.0, "C35": 0.3, "C46": -0.8}}, "ground_state": {"method": "r²SCAN+rVV10", "program": "dft", "energy_above_hull_meV_per_atom": 0, "magnetic_order": "ferromagnetic", "kind_of_order_is_decided_in_this_method": false}, "notes_on_the_results": {"notes": ["The longitudinal e is largest in size along b, at +0.91 C/m². Of that, −0.09 comes from the electrons with the atoms held, and +1.00 from the atoms' shifts.", "A plate's most nearly longitudinal thickness vibration has a coupling k² of up to 11.5%, with the plate's normal along b. Along it, the static permittivity with the cell held is 13.4, and the stiffness against stretching is 54 GPa. A shear thickness vibration's k² is up to 5.2%, with the normal along (x, y, z) = (0.09, 0.68, 0.73). Its motion is along (x, y, z) = (0.03, −0.61, 0.79), with an e of 0.29 C/m² in size and a stiffness at zero field of 18.4 GPa. The static permittivity along that normal is 9.7.", "In a film that its substrate holds in the plane, the transverse coefficient e₃₁,f, which is the charge on its faces for a stretch in the plane, is up to 0.36 C/m² in size, with the film's normal along (x, y, z) = (−0.67, 0.56, 0.49). With that normal, e₃₁,f is +0.36 C/m² for a stretch along (x, y, z) = (0.56, 0.81, −0.16), against −0.03 for one across that. Of the +0.36, −0.05 comes from the electrons with the atoms held, and +0.41 from the atoms' shifts. The harvesting figure e₃₁,f²/ε is up to 1.5 GPa, with the normal along (x, y, z) = (−0.31, 0.43, 0.85), where e₃₁,f is 0.33 C/m² in size and the film's relative permittivity is 8.3.", "In size, the largest longitudinal d is 17.6 pC/N, along b. The largest voltage coefficient g of a plate with electrodes on its faces, which is d over the free crystal's permittivity, both along its normal, is 129 mV m/N, along b. The largest shear coefficient of any cut is 20.0 pC/N in size, with the field along (x, y, z) = (0.00, 0.83, 0.56), and the shear in a plane that contains the field. The hydrostatic coefficient, which is the polarisation that an equal pressure on all sides gives, is 13.4 pC/N in size. For a field along the polar axis, in whichever sense gives the larger result, the least of the three principal strain coefficients is −7.1 pC/N.", "For comparison, the crystal was relaxed again and calculated wholly in PBEsol, with a U of 4 eV on Ce, without dispersion forces. Its volume there is 0.1% larger. Its gap on the k-mesh is then 2.48 eV. That gives a largest longitudinal e of 0.74 C/m² and d of 16.1 pC/N. That relaxation, and any run in PBEsol with phonons or Berry phases, count in this record's times, but not in its values.", "The remaining notes are on the crystal's structure and ground state.", "The magnetic order is undecided, since the lowest states are too close to rank with confidence.", "The gap depends on the order: in r²SCAN+rVV10 and on the same k-points, another state, with opposed spins and no net moment, has a gap that is 0.06 eV wider.", "Beside the open 4f shell of trivalent Ce, the gap in r²SCAN+rVV10 usually opens at the 4f levels, and one of this size was typically a third of HSE06's in our tests."]}, "run_times": {"this_property": ["r²SCAN+rVV10 finite-difference Γ-point phonons with their ground state, with its SCF unconverged (14 atoms, 72 k-points, spin-polarised): 3.4 min on 16 vCPUs (AMD EPYC).", "r²SCAN+rVV10 finite-difference Γ-point phonons with their ground state (14 atoms, 72 k-points, spin-polarised): 82 min on 16 vCPUs (AMD EPYC).", "r²SCAN+rVV10 single point with Berry-phase polarisation, with its SCF unconverged, 7 runs (14 atoms, spin-polarised): from 3.7 min to 13 min (both of those: 180 k-points) on 16 vCPUs, summing to 49 min.", "r²SCAN+rVV10 single point with Berry-phase polarisation, 52 runs (14 atoms, spin-polarised): from 3.6 min to 36 min (both of those: 180 k-points) on 16 vCPUs, summing to 12 h.", "HSE06 single point (14 atoms, 24 k-points, spin-polarised): 19 min on 16 vCPUs (AMD EPYC).", "HSE06 DFPT permittivity and Born charges with their ground state (14 atoms, 24 k-points, spin-polarised): 74 min on 32 vCPUs (Intel Xeon).", "PBEsol+U single point, 4 runs (14 atoms, spin-polarised): from 24 s (18 k-points, light settings) to 3.9 min (24 k-points) on 4 vCPUs (AMD EPYC), summing to 5.5 min.", "PBEsol+U single point (14 atoms, 120 k-points, spin-polarised): 1.9 min on 16 vCPUs (AMD EPYC).", "PBEsol+U search for the lowest filling of the orbitals, 2 runs (14 atoms, 12 k-points, spin-polarised, light settings): 1.8 to 2.5 min each on 4 vCPUs (AMD EPYC).", "PBEsol+U relaxation (14 atoms, 24 k-points, spin-polarised, 7 steps): 94 s on 16 vCPUs (AMD EPYC).", "PBEsol+U single point with band energies, 2 runs (14 atoms, 120 k-points, spin-polarised): 44 s (bands at 21 k-points) and 53 s (bands at 76 k-points) on 16 vCPUs (AMD EPYC).", "PBEsol+U DFPT Γ-point phonons, permittivity and Born charges with their ground state (14 atoms, 48 k-points, 192-point k-mesh for the field's response in a reduced basis, 480-point k-mesh for the sum of the electric susceptibility, spin-polarised): 34 min on 16 vCPUs (AMD EPYC).", "PBEsol+U single point with Berry-phase polarisation, 9 runs (14 atoms, 48 k-points, spin-polarised): 4.1 to 8.8 min each on 4 vCPUs (Intel Xeon), summing to 57 min.", "Together these used 287 vCPU-hours."]}}